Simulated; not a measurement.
{"formula": "NH6AsO4", "space_group": "I-42d", "property": "the electronic and static permittivities, Born charges and optical vibrations at Γ", "method": {"name": "the dielectric response, starting from the crystal as relaxed in r²SCAN+rVV10", "program": "our DFT code", "run_in": "r²SCAN+rVV10", "as_run": ["Our DFT code calculated the response to a field by perturbation theory in r²SCAN, and the vibrations at Γ from displacements in r²SCAN+rVV10, for the relaxed crystal."], "by_quantity": ["birefringence: r²SCAN, of the electrons alone, at long wavelengths; in size", "electronic permittivity: r²SCAN", "refractive index: r²SCAN, of the electrons alone, at long wavelengths"], "in_general": "Perturbation theory gives the electronic permittivity and, except in most magnets, the Born charges. Where it can't take the ground state's functional, another stands in. Harmonic vibrations give the ions' part. Against measurements, r²SCAN's electronic permittivity was typically 5% off (HSE06's 2%), at worst 31% high or 66% low, and the top frequency 3%. Across 120 crystals, r²SCAN's static permittivity was typically 4% off below 20, and 21% above. Our DFT code gives the electrons' response and force constants. A repeat uses VASP. Our own scripts take slopes where runs give only forces or Berry phases, impose symmetry and sum rules, find the modes, and apply Gonze and Lee's formulas.", "caveats": ["In the real crystal, the H of each of the shortest hydrogen bonds lies in one of two places at random. Here it lies midway between them."]}, "notes": ["Our DFT code calculated the response to a field by perturbation theory in r²SCAN, and the vibrations at Γ from displacements in r²SCAN+rVV10, for the relaxed crystal."], "caution": "Some of these results are doubtful; see the notes after them.", "structure": {"cell": {"a": 7.577, "c": 7.606}, "sites": [["N", "4a", 0, 0, 0], ["H", "8d", 0.344, 0.25, 0.125], ["H", "16e", 0.019, 0.6106, 0.3262], ["As", "4b", 0, 0, 0.5], ["O", "16e", 0.0914, 0.6607, 0.8747]], "relaxed_in": "r²SCAN+rVV10", "starting_structure": "a calculated one from the Materials Project"}, "values": {"electronic_permittivity": "2.5 (in r²SCAN)", "static_permittivity": null, "refractive_index": "1.582 (in r²SCAN)", "birefringence": "0.091 (in r²SCAN)", "lowest_optical_vibration_at_Γ_in_cm⁻¹": -687, "highest_vibration_at_Γ_without_the_longitudinal_shift_in_cm⁻¹": 3292, "highest_vibration_at_Γ_with_the_longitudinal_shift_in_cm⁻¹": 3338}, "notes_on_the_results": {"notes": ["Electronic permittivity ε∞, with the ions held: 2.60 in the plane of a and b and 2.31 along c, with a mean of 2.50. Well below the gap and above the vibrations, the mean gives a refractive index of 1.582, and the birefringence is 0.091, with the lower index for a field along c.", "Born charges in e, as means over directions: N −0.73, H1 +1.07 (principal values +0.18, +0.19 and +2.84), H2 +0.52 (principal values +0.22, +0.30 and +1.05), As +3.15, O −1.66 (principal values −2.56, −1.53 and −0.89).", "The static permittivity is too unsure to count as a result. A vibration at Γ is imaginary, at 687i cm⁻¹, so in r²SCAN+rVV10 the crystal would distort, unless zero-point motion or heat holds it. The ions' response holds only at a minimum. Moving the atoms along the vibration at 687i cm⁻¹ would lower the space group to Cc or C2, or further, depending on how its components are combined. From the electrons and the real vibrations alone, the static permittivity would be 9.30 in the plane of a and b and 4.30 along c, with a mean of 7.64.", "Optical vibrations at Γ, without the longitudinal shift, run from 687i to 3292 cm⁻¹, and number 69. Other imaginary ones lie at 685i cm⁻¹. The lowest one's kinetic energy is 73% H, 13% O and 12% As, and the highest one's 91% H. With the field that a long polar wave brings, the highest frequency in any direction is 3338 cm⁻¹.", "By site, the lowest vibration's kinetic energy is 72% H1, 13% O and 12% As."], "on_the_method": {"caveats": ["The static permittivity is too unsure to count as a result. A vibration at Γ is imaginary, at 687i cm⁻¹, so in r²SCAN+rVV10 the crystal would distort, unless zero-point motion or heat holds it.", "Other imaginary ones lie at 685i cm⁻¹."]}}, "run_times": {"this_calculation": ["Our DFT code, r²SCAN+rVV10 finite-difference Γ-point phonons with their ground state (24 atoms, 45 k-points): 3.8 min on 16 vCPUs (AMD EPYC).", "Our DFT code, r²SCAN DFPT permittivity and Born charges with their ground state (24 atoms, 45 k-points, 144-point k-mesh for the field's response in a reduced basis): 55 s on 16 vCPUs (AMD EPYC).", "Together these used 75 vCPU-minutes."]}}